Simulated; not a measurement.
{"formula": "NbIr3In2", "space_group": "P4/mmm", "property": "optical response and colour of a metal", "method": {"name": "r²SCAN", "program": "dft", "known_error": "In our tests on 21 metals, its reflectance near 633 nm missed the measured one by 4 percentage points in the median, but by 19 to 28 in copper, TiN and AuAl₂, and in an earlier test by 38 in VN."}, "notes": ["The spectrum is that of independent particles, without local fields or spin–orbit coupling. The free electrons' damping isn't calculated, but taken as 0.1 eV. The transitions between bands are smeared by 0.1 eV, and their lifetimes, which would smooth peaks and dips, are left out.", "A reflectance is a flat surface's at normal incidence, and the colour is that of its mirror reflection in daylight. They and ε are means over polarisations. The film is free-standing and has that mean ε, and the sunlight is AM1.5G. The sphere is far smaller than the wavelength, and a value for a range is a mean over photon energy.", "The lowest plasmon is taken as the first energy at which ε₁ rises through zero with an ε₂ under 2, or under 5 if that zero is sharp. The strongest peak of energy loss can lie far higher. Over 8 eV ε₁ often grazes zero, so the plasmon can be many eV wide, and another zero could have counted. Its energy hasn't been tested against measurement."], "structure": {"cell": {"a": 2.986, "c": 11.094}, "sites": [["Nb", "1a", 0, 0, 0], ["Ir", "1d", 0.5, 0.5, 0.5], ["Ir", "2h", 0.5, 0.5, 0.1613], ["In", "2g", 0, 0, 0.3351]], "relaxed_in": "r²SCAN", "starting_structure": "a guess, made by putting other elements into a known structure and scaling its cell"}, "values": {"unscreened_plasma_energy_of_free_electrons_eV": 5.85, "least_unscreened_plasma_energy_over_polarisations_eV": 5.68, "polarisation_of_plasmon_and_onset": "none, as they are those of the mean ε", "lowest_plasmon_eV": 13.08, "interband_onset_eV": null, "reflectance_percent": {"450 nm": 50, "550 nm": 56, "633 nm": 55, "650 nm": 56}, "permittivity_at_633_nm": {"ε1": 0.73, "ε2": 18}, "interband_ε2": {"0.5 eV": 30, "0.75 eV": 23, "1 eV": 26, "1.25 eV": 30, "1.5 eV": 25, "2 eV": 18, "3 eV": 14, "5 eV": 11}, "colour_CIELAB": {"L*": 79, "a*": -1, "b*": 5, "C*": 5}, "sunlight_absorbed_by_an_opaque_piece_percent": 40, "daylight_through_a_10_nm_film_percent": 24, "width_of_hyperbolic_range_eV": 0.0, "absorption_of_a_small_sphere_in_water_um2_per_um3": {"400 to 700 nm": 15, "700 to 1350 nm": 5.2}, "mean_interband_ε2_from_800_to_2500_nm": 26}, "ground_state": {"method": "r²SCAN", "program": "dft", "energy_above_hull_meV_per_atom": 166, "magnetic_order": "none"}, "notes_on_the_results": {"notes": ["The free electrons' plasma energy is 5.85 eV (5.7 across c and 6.2 along c). The mean ε₁ first rises through zero at 1.93 eV, but with an ε₂ of 18 that is too damped to count as a plasmon. The lowest zero that is sharp, or has little loss, is the plasmon at 13.08 eV.", "Up to 8 eV, the mean ε₂ of the transitions between bands has a local peak of 31 at 1.2 eV. It is already over 1 at 0.3 eV, the lowest energy that is looked at, so no onset is given. A clear window, in which it stays under 1 just above the plasmon, is looked for only where the plasmon lies under 5 eV.", "At 633 nm, by axis, ε is 6.4 + 20i across c and −11 + 16i along c. Depending on the polarisation, it reflects 49% across c and 66% along c, a contrast of 17 points.", "The absorption of a small sphere of it in water has no strong, clear peak between 0.5 and 5 eV, but rises to 42 μm² per μm³ by 5 eV. The sphere's plasmon needs ε₁ near −3.5 and a small ε₂.", "From 1.16 eV to 2.91 eV, ε₁ is negative for one polarisation and positive for another, and that is the widest of several such stretches. But to count as hyperbolic it has to be larger in size than ε₂ in both, and no such range is 0.05 eV wide. Within that stretch it comes nearest at 2.00 eV, where ε is 6.9 + 20i across c and −9.5 + 16i along c."]}, "run_times": {"this_property": ["r²SCAN single point with independent-particle optics (6 atoms, 600 k-points, 300-point k-mesh for the optics, 98 bands, k·p interpolation between the k-points): 49 s on 4 vCPUs (AMD EPYC)."]}}